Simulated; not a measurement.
{"formula": "Cu3Cr4O12", "space_group": "Im-3", "property": "band gap", "method": {"name": "HSE06, without phonons or spin–orbit coupling", "program": "dft", "known_error": "In our tests HSE06 left no gap in two magnets that are measured to have one of about 1 eV or more."}, "notes": ["The calculation keeps the crystal's symmetry, so it could miss a gap that needs orbitals or charges to order, or atoms to pair.", "The remaining notes are on the crystal's structure and ground state.", "r²SCAN binds monovalent Cu in oxides too weakly against divalent Cu and the metal, by about 0.1 eV for each Cu atom in our test against measurement. So it makes Cu₂O unstable against CuO and Cu, though the real one is stable.", "r²SCAN+U can choose the wrong magnetic order, or give one to a crystal that really has none."], "caution": "The crystal's structure or ground state is in some doubt; see the notes after the results.", "structure": {"cell": {"a": 7.148}, "sites": [["Cu", "6b", 0, 0.5, 0.5], ["Cr", "8c", 0.25, 0.25, 0.25], ["O", "24g", 0, 0.1785, 0.3144]], "relaxed_in": "r²SCAN+U (U = 1 eV on Cr)", "starting_structure": "a calculated one from the Alexandria database"}, "values": {"band_gap_eV": 0.0, "sizes_of_the_largest_moments_within_atomic_spheres_μB": {"Cr": 1.91, "O": 0.13}}, "ground_state": {"method": "r²SCAN+U", "program": "dft", "energy_above_hull_meV_per_atom": 46, "band_gap_eV": 0.0, "magnetic_order": "antiferromagnetic"}, "notes_on_the_results": {"notes": ["The valence and conduction bands overlap, by at least 0.38 eV.", "The remaining notes are on the crystal's structure and ground state.", "In its magnetic order, a distortion strains the crystal by up to 0.9% and shifts atoms by up to 0.01 Å, which is averaged out in the structure that is given.", "The crystal comes out as a metal with its U, which suits insulators: a U favours moments, and an order of charges or orbitals that would open a gap can be missed."]}, "run_times": {"this_property": ["HSE06 single point with band energies, 2 runs (38 atoms, 54 k-points, bands at 9 k-points, spin-polarised): 2.9 to 4.7 min each on 32 vCPUs (AMD EPYC).", "PBEsol+U single point, 6 runs (38 atoms, 8 k-points, spin-polarised): 19 to 34 s each on 4 vCPUs (AMD EPYC), summing to 2.4 min.", "PBEsol+U search for the lowest filling of the orbitals (38 atoms, 8 k-points, spin-polarised, light settings): 9.1 min on 4 vCPUs (AMD EPYC).", "Together these used 4.8 vCPU-hours."]}}